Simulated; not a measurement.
{"series": "GaN with 12 Sc on cation sites, in a cell of 48 formula units, as a film", "what_changes": "the strain", "about": "These values are gathered from the members' own records, and the series may have further members that aren't given here. A pair of members is compared in the methods that have both. The methods disagree on it if two put it in opposite orders, each by more than any stated margin, and it's otherwise too close to tell if one is within that margin. Signs are counted likewise. A percentage is null where the mean size is within the margin. Agreement between methods doesn't show that they're right.", "quantities": [{"quantity": "the wurtzite phase's gap, in eV", "methods_and_checks": ["DFT, from structures that the learned potential PET-MAD proposed. Each semilocal functional has its own relaxations, and any other method is a single point on those of r²SCAN+rVV10. A film is a bulk cell, strained from its own composition's stress-free wurtzite phase. The gap counts a defect's level. The nearest checks against measurements follow. The HSE06 gap, against AlScN, AlBN, AlYN and ZnMgO films: 12% off on 13 values (mark 10%); the changes are 39% off; 7 of 8 go the right way. This missed our marks."], "members": [{"member": "-3%", "r²SCAN+rVV10": 3.04, "r²SCAN": 3.04, "PBEsol": 2.57, "LDA": 2.77, "HSE06": 3.9}, {"member": "-2%", "r²SCAN+rVV10": 3.03, "r²SCAN": 3.04, "PBEsol": 2.57, "LDA": 2.77, "HSE06": 3.89}, {"member": "-1%", "r²SCAN+rVV10": 2.97, "r²SCAN": 2.98, "PBEsol": 2.52, "LDA": 2.73, "HSE06": 3.81}, {"member": "0%", "r²SCAN+rVV10": 2.83, "r²SCAN": 2.83, "PBEsol": 2.38, "LDA": 2.59, "HSE06": 3.66}, {"member": "1%", "r²SCAN+rVV10": 2.67, "r²SCAN": 2.68, "PBEsol": 2.23, "LDA": 2.44, "HSE06": 3.49}, {"member": "2%", "r²SCAN+rVV10": 2.51, "r²SCAN": 2.52, "PBEsol": 2.08, "LDA": 2.28, "HSE06": 3.33}, {"member": "3%", "r²SCAN+rVV10": 2.36, "r²SCAN": 2.37, "PBEsol": 1.93, "LDA": 2.12, "HSE06": 3.16}], "agreement": {"margin": 0.03, "all methods": {"on_each_member's_sign": {"agree": 7, "disagree": 0}, "on_each_pair's_order": {"agree": 20, "disagree": 0, "too_close_to_tell": 1}}, "r²SCAN against r²SCAN+rVV10": {"on_each_member's_sign": {"agree": 7, "disagree": 0}, "on_each_pair's_order": {"agree": 20, "disagree": 0, "too_close_to_tell": 1}, "mean_difference": 0.00714, "mean_absolute_difference_as_percent_of_the_mean_size": 0.3, "mean_absolute_difference_in_changes_between_members_as_percent_of_their_mean_size": 1.5}, "PBEsol against r²SCAN+rVV10": {"on_each_member's_sign": {"agree": 7, "disagree": 0}, "on_each_pair's_order": {"agree": 20, "disagree": 0, "too_close_to_tell": 1}, "mean_difference": -0.447, "mean_absolute_difference_as_percent_of_the_mean_size": 16.1, "mean_absolute_difference_in_changes_between_members_as_percent_of_their_mean_size": 5.6}, "LDA against r²SCAN+rVV10": {"on_each_member's_sign": {"agree": 7, "disagree": 0}, "on_each_pair's_order": {"agree": 20, "disagree": 0, "too_close_to_tell": 1}, "mean_difference": -0.244, "mean_absolute_difference_as_percent_of_the_mean_size": 8.8, "mean_absolute_difference_in_changes_between_members_as_percent_of_their_mean_size": 5.3}, "HSE06 against r²SCAN+rVV10": {"on_each_member's_sign": {"agree": 7, "disagree": 0}, "on_each_pair's_order": {"agree": 20, "disagree": 0, "too_close_to_tell": 1}, "mean_difference": 0.833, "mean_absolute_difference_as_percent_of_the_mean_size": 30.0, "mean_absolute_difference_in_changes_between_members_as_percent_of_their_mean_size": 8.3}}}, {"quantity": "the barrier to uniform reversal by the layered hexagonal structure, in meV per formula unit", "methods_and_checks": ["DFT, from structures that the learned potential PET-MAD proposed. Each semilocal functional has its own relaxations, and any other method is a single point on those of r²SCAN+rVV10. A film is a bulk cell, strained from its own composition's stress-free wurtzite phase. A barrier is its top over the starting state, so it leaves out the larger climb from any lower structure on the way. Barriers have no measured values. The nearest checks against measurements follow, for r²SCAN+rVV10. The steepest slope of a uniform reversal's energy against its polarisation, in stress-free cells, against alloy films' coercive fields: 4.0 times as large on 9 values (mark 50%). This missed our marks. In clamped AlScN it's 6 times. Films switch by nuclei and moving walls. That slope's relative changes, against those of coercive fields: the changes are 39% off; 12 of 14 go the right way. This met our marks."], "members": [{"member": "-3%", "r²SCAN+rVV10": 563.6, "r²SCAN": 545.4, "PBEsol": 532.6, "LDA": 560.3, "HSE06": 555.5}, {"member": "-2%", "r²SCAN+rVV10": 508.1, "r²SCAN": 498.7, "PBEsol": 482.2, "LDA": 505.4, "HSE06": 507.3}, {"member": "-1%", "r²SCAN+rVV10": 444.5, "r²SCAN": 440.7, "PBEsol": 420.7, "LDA": 438.7, "HSE06": 448.3}, {"member": "0%", "r²SCAN+rVV10": 385.1, "r²SCAN": 385.6, "PBEsol": 362.9, "LDA": 376.6, "HSE06": 392.1}, {"member": "1%", "r²SCAN+rVV10": 331.1, "r²SCAN": 334.9, "PBEsol": 310.4, "LDA": 320.5, "HSE06": 340.4}, {"member": "2%", "r²SCAN+rVV10": 282.1, "r²SCAN": 288.3, "PBEsol": 262.9, "LDA": 270.0, "HSE06": 293.0}, {"member": "3%", "r²SCAN+rVV10": 237.3, "r²SCAN": 245.3, "PBEsol": 219.6, "LDA": 224.3, "HSE06": 249.4}], "agreement": {"margin": 2.0, "all methods": {"on_each_member's_sign": {"agree": 7, "disagree": 0}, "on_each_pair's_order": {"agree": 21, "disagree": 0}}, "r²SCAN against r²SCAN+rVV10": {"on_each_member's_sign": {"agree": 7, "disagree": 0}, "on_each_pair's_order": {"agree": 21, "disagree": 0}, "mean_difference": -1.84, "mean_absolute_difference_as_percent_of_the_mean_size": 1.8, "mean_absolute_difference_in_changes_between_members_as_percent_of_their_mean_size": 7.6}, "PBEsol against r²SCAN+rVV10": {"on_each_member's_sign": {"agree": 7, "disagree": 0}, "on_each_pair's_order": {"agree": 21, "disagree": 0}, "mean_difference": -22.9, "mean_absolute_difference_as_percent_of_the_mean_size": 5.8, "mean_absolute_difference_in_changes_between_members_as_percent_of_their_mean_size": 3.7}, "LDA against r²SCAN+rVV10": {"on_each_member's_sign": {"agree": 7, "disagree": 0}, "on_each_pair's_order": {"agree": 21, "disagree": 0}, "mean_difference": -8.0, "mean_absolute_difference_as_percent_of_the_mean_size": 2.0, "mean_absolute_difference_in_changes_between_members_as_percent_of_their_mean_size": 3.5}, "HSE06 against r²SCAN+rVV10": {"on_each_member's_sign": {"agree": 7, "disagree": 0}, "on_each_pair's_order": {"agree": 21, "disagree": 0}, "mean_difference": 4.89, "mean_absolute_difference_as_percent_of_the_mean_size": 1.9, "mean_absolute_difference_in_changes_between_members_as_percent_of_their_mean_size": 5.8}}}, {"quantity": "the barrier on the lowest free path found, in meV per formula unit", "methods_and_checks": ["DFT, from structures that the learned potential PET-MAD proposed. Each semilocal functional has its own relaxations, and any other method is a single point on those of r²SCAN+rVV10. A film is a bulk cell, strained from its own composition's stress-free wurtzite phase. A barrier is its top over the starting state, so it leaves out the larger climb from any lower structure on the way. On a free path the rows of atoms needn't reverse in step, so its barrier depends on the cell's size. The main method is r²SCAN+rVV10. The other methods have only the saddle that is highest in the main one. Barriers have no measured values. The nearest checks against measurements follow, for r²SCAN+rVV10. The steepest slope of a uniform reversal's energy against its polarisation, in stress-free cells, against alloy films' coercive fields: 4.0 times as large on 9 values (mark 50%). This missed our marks. In clamped AlScN it's 6 times. Films switch by nuclei and moving walls. That slope's relative changes, against those of coercive fields: the changes are 39% off; 12 of 14 go the right way. This met our marks."], "members": [{"member": "-3%", "r²SCAN+rVV10": 108.8, "r²SCAN": 101.9, "PBEsol": 100.5, "LDA": 107.8, "HSE06": 98.8}, {"member": "-2%", "r²SCAN+rVV10": 103.4, "r²SCAN": 96.8, "PBEsol": 95.8, "LDA": 102.9, "HSE06": 93.1}, {"member": "-1%", "r²SCAN+rVV10": 101.8, "r²SCAN": 96.1, "PBEsol": 94.7, "LDA": 101.3, "HSE06": 93.6}, {"member": "0%", "r²SCAN+rVV10": 97.1, "r²SCAN": 92.0, "PBEsol": 90.2, "LDA": 96.2, "HSE06": 90.1}, {"member": "1%", "r²SCAN+rVV10": 91.2, "r²SCAN": 86.8, "PBEsol": 84.7, "LDA": 90.1, "HSE06": 85.5}, {"member": "2%", "r²SCAN+rVV10": 83.7, "r²SCAN": 80.3, "PBEsol": 78.5, "LDA": 82.9, "HSE06": 79.6}, {"member": "3%", "r²SCAN+rVV10": 75.1, "r²SCAN": 72.7, "PBEsol": 70.4, "LDA": 73.6, "HSE06": 72.0}], "agreement": {"margin": 2.0, "all methods": {"on_each_member's_sign": {"agree": 7, "disagree": 0}, "on_each_pair's_order": {"agree": 20, "disagree": 0, "too_close_to_tell": 1}}, "r²SCAN against r²SCAN+rVV10": {"on_each_member's_sign": {"agree": 7, "disagree": 0}, "on_each_pair's_order": {"agree": 20, "disagree": 0, "too_close_to_tell": 1}, "mean_difference": -4.93, "mean_absolute_difference_as_percent_of_the_mean_size": 5.2, "mean_absolute_difference_in_changes_between_members_as_percent_of_their_mean_size": 14.0}, "PBEsol against r²SCAN+rVV10": {"on_each_member's_sign": {"agree": 7, "disagree": 0}, "on_each_pair's_order": {"agree": 20, "disagree": 0, "too_close_to_tell": 1}, "mean_difference": -6.61, "mean_absolute_difference_as_percent_of_the_mean_size": 7.0, "mean_absolute_difference_in_changes_between_members_as_percent_of_their_mean_size": 10.7}, "LDA against r²SCAN+rVV10": {"on_each_member's_sign": {"agree": 7, "disagree": 0}, "on_each_pair's_order": {"agree": 20, "disagree": 0, "too_close_to_tell": 1}, "mean_difference": -0.9, "mean_absolute_difference_as_percent_of_the_mean_size": 1.0, "mean_absolute_difference_in_changes_between_members_as_percent_of_their_mean_size": 2.9}, "HSE06 against r²SCAN+rVV10": {"on_each_member's_sign": {"agree": 7, "disagree": 0}, "on_each_pair's_order": {"agree": 20, "disagree": 0, "too_close_to_tell": 1}, "mean_difference": -6.91, "mean_absolute_difference_as_percent_of_the_mean_size": 7.3, "mean_absolute_difference_in_changes_between_members_as_percent_of_their_mean_size": 23.8}}}, {"quantity": "the polarisation that reverses by the layered hexagonal structure, in μC/cm²", "methods_and_checks": ["DFT, from structures that the learned potential PET-MAD proposed. Each semilocal functional has its own relaxations, and any other method is a single point on those of r²SCAN+rVV10. A film is a bulk cell, strained from its own composition's stress-free wurtzite phase. The nearest checks against measurements follow, for r²SCAN+rVV10. The polarisation, against the remanent one of AlScN, AlBN, AlYN, AlGdN, GaScN and ZnMgO films: 7% off on 15 values (mark 10%); the changes are 37% off; 6 of 6 go the right way. This met our marks."], "members": [{"member": "-3%", "r²SCAN+rVV10": 135.7, "r²SCAN": 135.0, "PBEsol": 135.6, "LDA": 138.4}, {"member": "-2%", "r²SCAN+rVV10": 130.9, "r²SCAN": 130.3, "PBEsol": 130.9, "LDA": 133.5}, {"member": "-1%", "r²SCAN+rVV10": 126.1, "r²SCAN": 125.7, "PBEsol": 126.2, "LDA": 128.6}, {"member": "0%", "r²SCAN+rVV10": 121.3, "r²SCAN": 121.1, "PBEsol": 121.5, "LDA": 123.6}, {"member": "1%", "r²SCAN+rVV10": 116.5, "r²SCAN": 116.5, "PBEsol": 116.6, "LDA": 118.5}, {"member": "2%", "r²SCAN+rVV10": 111.6, "r²SCAN": 111.8, "PBEsol": 111.7, "LDA": 113.3}, {"member": "3%", "r²SCAN+rVV10": 106.5, "r²SCAN": 107.0, "PBEsol": 106.7, "LDA": 108.0}], "agreement": {"margin": 0.3, "all methods": {"on_each_member's_sign": {"agree": 7, "disagree": 0}, "on_each_pair's_order": {"agree": 21, "disagree": 0}}, "r²SCAN against r²SCAN+rVV10": {"on_each_member's_sign": {"agree": 7, "disagree": 0}, "on_each_pair's_order": {"agree": 21, "disagree": 0}, "mean_difference": -0.171, "mean_absolute_difference_as_percent_of_the_mean_size": 0.3, "mean_absolute_difference_in_changes_between_members_as_percent_of_their_mean_size": 4.1}, "PBEsol against r²SCAN+rVV10": {"on_each_member's_sign": {"agree": 7, "disagree": 0}, "on_each_pair's_order": {"agree": 21, "disagree": 0}, "mean_difference": 0.0857, "mean_absolute_difference_as_percent_of_the_mean_size": 0.1, "mean_absolute_difference_in_changes_between_members_as_percent_of_their_mean_size": 1.0}, "LDA against r²SCAN+rVV10": {"on_each_member's_sign": {"agree": 7, "disagree": 0}, "on_each_pair's_order": {"agree": 21, "disagree": 0}, "mean_difference": 2.19, "mean_absolute_difference_as_percent_of_the_mean_size": 1.8, "mean_absolute_difference_in_changes_between_members_as_percent_of_their_mean_size": 4.3}}}]}